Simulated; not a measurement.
{"step": "Al(CH3CH(CH2)CH3)2(iPr-amd)* → Al(CH3CH(CH2)CH3)(iPr-amd)* + CH3CH(CH2)CH3*", "abbreviations": {"CH3CH(CH2)CH3": "isobutyl, C4H9", "iPr-amd": "N,N'-diisopropylacetamidinate, C8H17N2"}, "face": "θ-CuAl₂(101)", "about": "Part of a network of reactions for the thermal atomic layer deposition of CuAl2 on itself. The slab was cut from the crystal at rev-vdW-DF2's lattice (a = 6.044, c = 4.870 Å), and is 6.3 Å thick, with its lowest 42% of atoms held and Al and Cu outermost. In rev-vdW-DF2 its surface energy is 20% above that of the lowest face that was tried, (001), at chemical potentials midway between those of the film's equilibria with its two neighbouring solids. In rev-vdW-DF2's tests of this slab with Cl, CO and an adatom, a finer k-mesh than the energies' moved an energy of adsorption by up to 0.03 eV (2.5%), a wider cell (where the site was the same) by 0.01 eV (1.1%), and more held layers by 0.11 eV (10.4%), where the percentages are of those energies' mean size. By rev-vdW-DF2's static energies this ending would take up more Al even at the film's Al-poor limit, so a lone fragment here binds to a face that would probably be partly covered. The film is taken to be this form of the crystal, though it may grow in another, or be amorphous.", "method": "Plane-wave PAW DFT in our DFT code. rev-vdW-DF2 made the structures and vibrations, from starts that learned potentials proposed, and r²SCAN+rVV10, optB88-vdW and RPBE are single points on those structures. optB88-vdW is close kin to rev-vdW-DF2, so their agreement shows little, and RPBE has no dispersion, so it binds large fragments too weakly. A star marks what is adsorbed. Each fragment is alone in its cell on a clean face, where a film that grows is crowded and rough. Energies are electronic, with no zero-point energy unless they say so. The slab is Al64Cu32, with its lowest 40 atoms held, in a cell of 1.88 nm² by 27.5 Å, with a dipole correction. Its k-mesh is 2×2 shifted for structures and 2×2 shifted for energies, which are extrapolated from a Gaussian smearing of 0.2 eV. Each energy had a search for lower electronic states. rev-vdW-DF2's also tested for a magnet, and the other methods have spin only where it found one. Wavenumbers are with the slab held still, so by the reduced mass the stretch of a bond to one of its atoms is too low, by up to about half where that atom is much the lighter. Reactants and products are each at their lowest found, and apart, from runs that aren't among those timed here. Free molecules and solids were relaxed in rev-vdW-DF2 too, in cells and meshes of their own, and each method has one cutoff for them and the slab. Atoms count as bonded within 1.22 times the sum of their covalent radii plus 0.1 Å, and hollows of different stacking aren't told apart.", "search": "The learned potential PET-MAD began 18 scans and 40 guesses with the bonds half made, and refined the lowest, which it also tried at 24 other places. Another learned potential climbed from 32 copies of the lowest tops. DFT tried 3 of the lowest paths, and a lower one may exist. Moves between sites and conformers are taken to be faster than the step. One calculator jumped between all these structures, which is the likely cause of any warning on its trajectory's energy.", "known_errors": ["Against 15 barriers of small molecules on Ru, Rh, Ir and NiAl, derived from measurements (three are those of functionals that match molecular beams, one of them RPBE), the mean absolute error was 0.41 eV (46% of the mean size) in rev-vdW-DF2, 0.50 (55%) in r²SCAN+rVV10, 0.35 (39%) in optB88-vdW and 0.16 (18%) in RPBE. On average rev-vdW-DF2 put the 7 from the gas 0.56 eV (77%) too low, the 5 splittings on the surface 0.29 eV (31%) too low and the 3 recombinations 0.28 eV (22%) too high. In rev-vdW-DF2, 29 differences between them of over 0.2 eV (0.87 on average) were 58% off, and 86% had the right sign. So rev-vdW-DF2 missed our pass mark (0.2 eV and 25%, with differences under 50% off and 85% right in sign). RPBE met it. Trends between faces are barely tested. No measured case had a halogen, a precursor or a large ligand, or was on Mo or a silicide.", "In all 26 whole reactions that were checked against tabulated enthalpies (of metal halides, carbonyls and RuO₄), all four methods put the way from the gaseous precursor to the film too far uphill, by a mean 1.6 to 1.9 eV a molecule (47% to 57% of the mean size). Their spread doesn't show this error, and how it's shared among the steps is unknown.", "A random 162 steps were searched again on PET-MAD alone, about three times as hard and from another seed. In rev-vdW-DF2 its top was over 0.1 eV lower (about 14% of a typical barrier) in 24, and that much higher in 11. Only 10 of the lower ones were converged saddles that lead to the products, and those were at most 0.5 eV lower.", "As a test of the program alone, VASP made r²SCAN+rVV10 single points on the same structures for 1099 steps of smaller fragments without spin. Its barriers differed from our DFT code's by a mean 0.004 eV (0.6% of their mean size), and by at most 0.03."], "outcome": "The top is a saddle that was converged on DFT's forces, with a negative curvature along its mode. DFT relaxations from its two sides gave the structures before and after it. Those could stop at 0.05 eV/Å, so either may be a shelf and no true minimum.", "top_above_the_reactants_eV": {"rev-vdW-DF2": 0.49, "r²SCAN+rVV10": 0.35, "optB88-vdW": 0.59, "RPBE": 0.47, "range": "0.24 eV, 51% of their mean size (0.24 eV without RPBE)"}, "top_above_the_free_molecule_eV": {"rev-vdW-DF2": -0.67, "r²SCAN+rVV10": -0.92, "optB88-vdW": -0.79, "RPBE": 1.72, "range": "2.64 eV, 258% of their mean size (0.25 eV without RPBE)", "signs": "differ, but only by RPBE's"}, "reaction_energy_eV": {"rev-vdW-DF2": -0.63, "r²SCAN+rVV10": -0.92, "optB88-vdW": -0.52, "RPBE": -0.98, "range": "0.46 eV, 60% of their mean size (0.40 eV without RPBE)", "signs": "agree"}, "rates": {"about": "By transition-state theory, at kT/h over the highest in free energy of the top and the two sides, with no tunnelling, diffusion or count of equivalent paths. Where two fragments meet, a constant is per site, and is to be multiplied by both coverages. The adsorbate's atoms vibrate harmonically on a rigid slab, with imaginary modes and those under 50 cm⁻¹ raised to that, which understates the entropy of what is loosely bound.", "°C": [200, 300, 400], "forward": {"rev-vdW-DF2_zero_point_change_to_the_top_eV": -0.01, "rev-vdW-DF2_prefactor_over_the_top_at_300_°C_per_s": "1.7e+12", "log10_rate_constant_per_s": {"rev-vdW-DF2": [7.1, 8.0, 8.7], "r²SCAN+rVV10": [8.6, 9.2, 9.7], "optB88-vdW": [6.0, 7.1, 7.9], "RPBE": [7.3, 8.2, 8.8], "range": [2.6, 2.1, 1.8], "range_without_RPBE": [2.6, 2.1, 1.8]}}, "backward": {"rev-vdW-DF2_zero_point_change_to_the_top_eV": 0.03, "rev-vdW-DF2_prefactor_over_the_top_at_300_°C_per_s": "1.2e+11", "log10_rate_constant_per_s": {"rev-vdW-DF2": [-1.1, 1.0, 2.5], "r²SCAN+rVV10": [-2.8, -0.4, 1.3], "optB88-vdW": [-1.0, 1.1, 2.6], "RPBE": [-4.7, -2.0, 0.0], "range": [3.7, 3.1, 2.6], "range_without_RPBE": [1.8, 1.5, 1.3]}}, "from_the_gas": {"about": "Of an ideal gas that is trapped at every collision, and then either leaves or takes this step, on 15 sites a nm².", "collisions_per_site_and_s_at_10_Pa": [4800.0, 4400.0, 4000.0], "log10_chance_per_collision": {"rev-vdW-DF2": [-1.8, -2.9, -3.6], "r²SCAN+rVV10": [-0.1, -0.8, -1.8], "optB88-vdW": [-0.7, -1.9, -2.8], "RPBE": [-27.3, -24.0, -21.6], "range": [27.2, 23.2, 19.8], "range_without_RPBE": [1.7, 2.1, 1.8]}}}, "in_rev-vdW-DF2": {"apart": {"Al(CH3CH(CH2)CH3)2(iPr-amd)*": "Al to 1 Al and 1 Cu; C to 1 Al; N to 1 Al (×2)", "Al(CH3CH(CH2)CH3)(iPr-amd)*": "Al to 1 Al and 1 Cu; N to 1 Al", "CH3CH(CH2)CH3*": "C to 1 Al"}, "along_the_path": {"before": {"eV_against_the_top_on_the_structures_mesh": -0.4, "parting_Al1–C15_Å": 2.02, "bonded": "Al to 1 Cu; N to 1 Al"}, "top": {"eV_against_the_top_on_the_structures_mesh": 0.0, "parting_Al1–C15_Å": 2.26, "bonded": "Al to 1 Al and 1 Cu; C to 1 Al; N to 1 Al"}, "after": {"eV_against_the_top_on_the_structures_mesh": -0.59, "parting_Al1–C15_Å": 4.51, "bonded": "Al to 1 Al and 1 Cu; C to 1 Al"}}, "at_the_top": {"bonds_to_the_slab_Å": {"Al1–Cu(s)": [2.5], "Al1–Al(s)": [3.15], "C15–Al(s)": [2.27], "N44–Al(s)": [1.97]}, "own_bonds_Å": {"Al1–C2": 2.0, "C2–C5": 1.54, "C5–C7": 1.53, "C5–C11": 1.53, "Al1–C15": 2.26, "C15–C18": 1.53, "C18–C20": 1.53, "C18–C24": 1.53, "C28–C32": 1.51, "Al1–N33": 1.96, "C32–N33": 1.35, "N33–C34": 1.49, "C34–C36": 1.53, "C34–C40": 1.53, "C32–N44": 1.34, "N44–C45": 1.49, "C45–C47": 1.53, "C45–C51": 1.53}, "bader_charge_e": -0.38, "bader_charges_e": {"Al1": 2.1, "C2": -0.65, "C5": 0.09, "C7": 0.02, "C11": 0.02, "C15": -0.85, "C18": 0.1, "C20": 0.01, "C24": 0.01, "C28": 0.02, "C32": 1.0, "N33": -1.35, "C34": 0.33, "C36": 0.01, "C40": 0.02, "N44": -1.37, "C45": 0.31, "C47": 0.02, "C51": 0.01}, "work_function_eV": {"clean": 4.58, "with_it": 3.65}, "d_band_centre_of_the_bonded_atoms_when_clean_eV": -3.3, "largest_move_of_a_slab_atom_Å": 0.3, "wavenumbers_cm-1": "412i 44 46 51 58 68 70 79 91 96 100 105 118 121 124 129 137 143 168 175 183 193 225 233 240 242 246 253 256 273 277 280 290 296 328 338 347 362 376 379 392 410 412 422 427 429 508 563 573 584 609 626 707 780 794 807 814 864 870 872 895 900 904 906 918 927 928 928 939 943 948 983 1003 1013 1027 1054 1091 1105 1114 1116 1120 1139 1140 1151 1156 1163 1165 1190 1287 1293 1296 1297 1304 1304 1306 1318 1337 1343 1344 1347 1350 1354 1362 1368 1369 1371 1383 1404 1422 1424 1427 1429 1430 1432 1434 1438 1439 1442 1443 1446 1447 1449 1451 1455 1458 1459 1485 2821 2858 2862 2879 2899 2904 2913 2918 2919 2925 2931 2933 2934 2940 2950 2971 2978 2982 2983 2990 2994 2995 2997 2997 3002 3006 3007 3015 3017 3018 3020 3023 3038 3044 3091", "structure_Å": "Al1 0.00 0.00 2.00; C2 1.15 1.08 3.23; H3 2.10 1.13 2.67; H4 0.76 2.12 3.19; C5 1.46 0.71 4.69; H6 1.68 -0.37 4.74; C7 0.28 0.98 5.63; H8 -0.01 2.04 5.58; H9 0.54 0.75 6.67; H10 -0.60 0.38 5.37; C11 2.70 1.47 5.19; H12 3.57 1.27 4.55; H13 2.51 2.55 5.17; H14 2.96 1.19 6.22; C15 -2.09 0.84 1.84; H16 -2.37 -0.20 1.66; H17 -1.47 1.38 1.11; C18 -2.56 1.54 3.12; H19 -1.97 1.17 3.98; C20 -2.33 3.05 3.06; H21 -2.58 3.52 4.03; H22 -1.28 3.29 2.82; H23 -2.96 3.52 2.29; C24 -4.03 1.22 3.42; H25 -4.33 1.62 4.40; H26 -4.22 0.13 3.43; H27 -4.69 1.66 2.66; C28 1.17 -3.22 4.22; H29 1.27 -4.29 4.02; H30 0.34 -3.06 4.91; H31 2.09 -2.88 4.71; C32 0.97 -2.44 2.94; N33 -0.21 -1.83 2.67; C34 -1.50 -2.43 3.10; H35 -2.21 -2.10 2.31; C36 -1.52 -3.96 3.04; H37 -1.09 -4.43 3.93; H38 -2.56 -4.30 2.96; H39 -0.98 -4.33 2.15; C40 -2.05 -1.91 4.43; H41 -2.11 -0.81 4.44; H42 -1.45 -2.22 5.29; H43 -3.07 -2.30 4.57; N44 1.94 -2.32 2.04; C45 3.38 -2.58 2.32; H46 3.86 -2.48 1.33; C47 4.00 -1.48 3.19; H48 5.09 -1.63 3.22; H49 3.63 -1.50 4.22; H50 3.80 -0.49 2.76; C51 3.74 -3.99 2.81; H52 4.80 -4.18 2.56; H53 3.63 -4.11 3.90; H54 3.14 -4.76 2.31; Cu(s) 0.93 0.30 -0.30; Al(s) 1.52 -2.04 0.13; Al(s) -3.41 1.22 0.04"}}, "notes": ["Whatever has over nine atoms other than H is in a wider cell than the rest. Each energy is taken against its own cell's clean slab.", "In RPBE the reactant lies above the free molecule at this structure, so that method's rates here mean little.", "No barrier was sought between the gas and its adsorbed state."], "run_times": ["a search for a fragment's poses with the learned potential PET-MAD (150 atoms): 2,271 s on 16 vCPUs (Intel Xeon).", "a search for a step's saddles with the learned potential PET-MAD (150 atoms): 3,492 s on 16 vCPUs (AMD EPYC).", "rev-vdW-DF2 search for a saddle and its ends in our DFT code, with the learned potential PET-MAD choosing the steps, 2 runs (150 atoms): 1,092 to 1,215 s each on 16 vCPUs (AMD EPYC).", "rev-vdW-DF2 relaxation of a slab in our DFT code (96 atoms): 142 s on 16 vCPUs (Intel Xeon).", "rev-vdW-DF2 single point on a slab in our DFT code, with a search for lower electronic states, 3 runs (96 to 150 atoms): 43 to 331 s each on 16 vCPUs (AMD EPYC, Intel Xeon).", "r²SCAN+rVV10 single point on a slab in our DFT code, with a search for lower electronic states, 2 runs (96 to 150 atoms): 154 to 651 s each on 16 vCPUs (AMD EPYC, Intel Xeon).", "optB88-vdW single point on a slab in our DFT code, with a search for lower electronic states, 2 runs (96 to 150 atoms): 51 to 60 s each on 16 vCPUs (AMD EPYC, Intel Xeon).", "RPBE single point on a slab in our DFT code, with a search for lower electronic states, 2 runs (96 to 150 atoms): 25 to 139 s each on 16 vCPUs (AMD EPYC, Intel Xeon).", "searches for saddles and their ends with a learned potential, and not DFT (150 atoms): 22 s on one shared H100.", "rev-vdW-DF2 force constants of an adsorbate by finite differences in our DFT code, 9 runs (150 atoms): 988 to 4,527 s each on 16 vCPUs (AMD EPYC, Intel Xeon)."]}